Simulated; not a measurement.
{"formula": "FeTa3S6", "space_group": "P6_322", "property": "a calculation that gave no result", "of": {"calculation": "the Raman spectrum"}, "method": {"name": "the Raman spectrum, for the crystal as relaxed in r²SCAN", "program": "dft"}, "notes": ["The remaining notes are on the crystal's structure and ground state.", "Without a U, r²SCAN can turn an insulating sulfide or selenide with moments into a metal, as r²SCAN did GaV₄S₈ in our tests, though most such metals had no gap in HSE06 either.", "r²SCAN can give a metal moments that are too large, or that the real one lacks, and can choose the wrong order."], "caution": "The crystal's structure or ground state is in some doubt; see the notes after the results.", "structure": {"cell": {"a": 5.769, "c": 12.318}, "sites": [["Fe", "2c", "1/3", "2/3", 0.25], ["Ta", "2a", 0, 0, 0], ["Ta", "4f", "1/3", "2/3", 0.5018], ["S", "12i", 0, 0.3324, 0.3732]], "relaxed_in": "r²SCAN", "starting_structure": "a calculated one from the Materials Project"}, "ground_state": {"method": "r²SCAN", "program": "dft", "energy_above_hull_meV_per_atom": 0, "magnetic_order": "antiferromagnetic"}, "notes_on_the_results": {"notes": ["The electrons, or their response, did not reach self-consistency.", "The remaining notes are on the crystal's structure and ground state.", "A non-collinear magnetic order, of which none was calculated, is likely to be lower.", "In its magnetic order, a distortion shifts atoms by up to 0.01 Å, which is averaged out in the structure that is given."]}, "run_times": {"this_calculation": ["r²SCAN finite-difference Γ-point phonons with their ground state, with its SCF unconverged, 2 runs (40 atoms, 120 k-points, spin-polarised): 53 min to 2.5 h each on 16 vCPUs (AMD EPYC)."]}}